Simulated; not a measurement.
{"formula": "KNaTiO3", "space_group": "C2/c", "property": "refractive index and optical absorption", "method": {"name": "r²SCAN by independent particles, moved to HSE06's gap, without excitons, local fields, phonons or spin–orbit coupling", "program": "dft", "known_error": "In our tests on 54 crystals with direct gaps over 1.2 eV, it missed the refractive index measured below the gap by 3% on average, while Abbe numbers were about a quarter too high, and absorption near the edge was often only half the measured."}, "notes": ["The onsets share the error of HSE06's gap. In our tests on 35 oxides of early transition metals to which it gave over 4 eV, HSE06's gap was always wider than the measured one, mostly an edge of absorption, by 1.0 eV on average.", "The remaining notes are on the crystal's structure and ground state.", "In a wide-gap oxide of Ti, V, Nb, Ta, Mo or W, the gap in r²SCAN is typically 0 to 15% below the measured edge of absorption, by our tests."], "structure": {"cell": {"a": 5.763, "b": 10.953, "c": 5.457, "beta": 97.42}, "sites": [["K", "4e", 0, 0.237, 0.25], ["Na", "4e", 0, 0.9227, 0.25], ["Ti", "4e", 0, 0.5532, 0.25], ["O", "4e", 0, 0.7142, 0.25], ["O", "8f", 0.215, 0.4755, 0.4959]], "relaxed_in": "r²SCAN", "starting_structure": "a calculated one from the Materials Project"}, "values": {"refractive_index_at_long_wavelengths": 1.78, "electronic_permittivity": 3.18, "refractive_index_at_589_nm": 1.81, "refractive_index_at_589_nm_by_polarisation": {"along a": 1.74, "perpendicular to the ab plane": 1.84, "along b": 1.86}, "birefringence_at_long_wavelengths": 0.113, "birefringence_at_589_nm": 0.121, "abbe_number": 35, "onset_of_direct_absorption_at_1_per_μm_eV": 5.46, "onset_above_band_gap_eV": 0.03, "onset_of_direct_absorption_at_10_per_μm_eV": 5.63, "direct_absorption_at_589_nm_per_μm": 0, "efficiency_of_an_ideal_solar_cell_0.5_μm_thick_by_direct_absorption_percent": 0.0}, "ground_state": {"method": "r²SCAN", "program": "dft", "energy_above_hull_meV_per_atom": 0, "magnetic_order": "none"}, "notes_on_the_results": {"notes": ["Every transition is moved up by 1.29 eV, which makes the least direct gap 5.46 eV, as in HSE06. The band gap in HSE06 is 5.44 eV, and without phonons nothing is absorbed between the two.", "The transition across r²SCAN's least direct gap, at Γ, is weak: its Kane energy 2|p|²/m is 0.76 eV, as a mean over polarisations. The first transition at that point whose mean Kane energy is 1 eV or more lies 1.92 eV higher.", "Some polarisation reaches 1 per μm at 5.46 eV, and at 5.74 eV all of them do, a spread of 0.28 eV. The first polarisation lies at 46° from c and the last along b, 90° apart.", "Up to 12 eV, the mean ε₂, smoothed, has peaks of 4.3 at 7.8 eV and 5.6 at 8.9 eV."]}, "run_times": {"this_property": ["HSE06 single point with band energies (12 atoms, 32 k-points, bands at 5 k-points): 12 s on 16 vCPUs (AMD EPYC).", "r²SCAN single point with independent-particle optics, 2 runs (12 atoms, 5×5×5 k-mesh): 15 s (1 k-point for the optics, 32 empty bands) and 3.4 min (47 empty bands) on 4 vCPUs (AMD EPYC).", "Together these used 18 vCPU-minutes."]}}